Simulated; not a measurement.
{"formula": "Pt2As", "space_group": "C2/m", "property": "relaxed structure and formation energy", "method": {"name": "r²SCAN", "program": "our DFT code", "known_error": "On compounds other than oxides and halides in our tests, it missed measured formation enthalpies by 0.06 eV per atom and volumes by 1.6% on average. Its competing phases and elements may have used any of our builds. Put on one zero, their energies agreed within 0.13 meV per atom in nine of ten, but about one magnetic run in fifty ended in another state."}, "notes": ["The values with spin–orbit coupling rest on a further run, with no atom moved. All the others leave it out. In our tests on six compounds, our DFT code and VASP differed by 0.01 eV per atom on average in the coupling's effect on the formation energy.", "The hull is built from a list of measured and predicted phases of these elements, in the same method. Most of those were relaxed by a learned potential and then loosely by DFT, which in a few left the potential's cell as it was.", "In our tests the cohesive energies of 22 transition metals missed by 0.4 eV per atom on average, and a compound carries its elements' errors in proportion.", "The states at the Fermi level are averaged over about 0.1 eV.", "A label such as Pt1 counts that element's sites, in the structure's order.", "The formation energy is relative to fcc Pt and black As (not its usual form)."], "values": {"formation_energy_eV_per_atom": -0.231, "energy_above_hull_meV_per_atom": 78, "cohesive_energy_eV_per_atom": 4.97, "band_gap_eV": 0.0, "states_at_fermi_level_per_eV_per_atom": 0.3, "unenhanced_sommerfeld_coefficient_mJ_per_K2_per_mol_of_atoms": 0.72, "density_g_per_cm3": 14.95, "volume_Å3_per_atom": 17.22, "magnetic_order": "none", "formation_energy_with_spin_orbit_eV_per_atom": -0.195, "band_gap_with_spin_orbit_eV": 0.0, "states_at_fermi_level_with_spin_orbit_per_eV_per_atom": 0.32, "dimensions_of_bonding": 3, "is_polar": false, "nearest_neighbours_Å": {"Pt–As": 2.42}, "neighbours": {"Pt1": "2 As at 2.42 Å (106° apart) and 5 Pt at 2.71 to 2.96 Å", "Pt2": "3 As (1 at 2.44 and 2 at 2.53 Å) and 4 Pt (2 at 2.71, 1 at 2.72 and 1 at 2.91 Å) [1 more As at 3.31 Å]", "As": "5 Pt (2 at 2.42, 1 at 2.44 and 2 at 2.53 Å) [distorted AsPt₅ square pyramid]"}, "lowest_mixture_of_other_formulas": [{"formula": "Pt5As2", "space_group": "C2/c", "share_of_atoms": 0.875, "formation_energy_eV_per_atom": -0.269, "structure_is_by_analogy": true}, {"formula": "PtAs2", "space_group": "Pa-3", "share_of_atoms": 0.125, "formation_energy_eV_per_atom": -0.592, "structure_is_from": "the Materials Project"}], "energy_above_that_mixture_meV_per_atom": 78}, "structure": {"cell": {"a": 9.632, "b": 3.864, "c": 6.851, "beta": 125.87}, "sites": [["Pt", "4i", 0.0926, 0, 0.2645], ["Pt", "4i", 0.2093, 0, 0.7343], ["As", "4i", 0.4122, 0, 0.1721]], "relaxed_in": "r²SCAN", "before_relaxation": {"source": "a calculated one from the Alexandria database", "space_group": "C2/m", "cell": {"a": 9.708, "b": 3.908, "c": 7.063, "beta": 128.64}, "sites": [["Pt", "4i", 0.1065, 0, 0.2698], ["Pt", "4i", 0.1914, 0, 0.7239], ["As", "4i", 0.4193, 0, 0.168]]}}, "notes_on_the_results": {"notes": ["DFT reaches this structure both by itself and after a learned potential has taken the relaxation's first steps. No distortion of lower symmetry was looked for, except any that an order of spins or orbitals brings, so the crystal may be unstable against one.", "Through its 2 As, Pt1 shares an edge with 1 Pt, and corners with 6 Pt (Pt–As–Pt 105 to 156°). Through its 3 As, Pt2 shares edges with 3 Pt, and corners with 6 Pt (Pt–As–Pt 100 to 156°).", "Another structure of this formula, one from Alexandria in space group P6_3/mmc, lies 49 meV per atom below the crystal. That structure has a formation energy of −0.281 eV per atom and 17.1 Å³ per atom, and is listed with 6 atoms in its primitive cell. On its own mesh of k-points, that structure's gap is zero in r²SCAN.", "No lower state came from starting with parallel spins."]}, "run_times": {"relaxation_and_ground_state": ["The learned potential PET-MAD, first guess at the structure, which DFT may not use (6 atoms): 16 s on 4 vCPUs (AMD EPYC).", "Our DFT code, r²SCAN single point, 6 runs (6 atoms): from 11 s (300 k-points, light settings) to 30 s (864 k-points) on 4 vCPUs (Intel Xeon), summing to 1.7 min.", "Our DFT code, r²SCAN relaxation, 4 runs (6 atoms): from 7 s (375 k-points, 10 steps) to 58 s (864 k-points, 8 steps) on 16 vCPUs, summing to 1.7 min.", "Our DFT code, r²SCAN relaxation (6 atoms, 160 k-points, 5 steps): 14 s on 4 vCPUs (Intel Xeon).", "Our DFT code, r²SCAN single point with band energies (6 atoms, 400 k-points, bands at 596 k-points): 12 s on 16 vCPUs (Intel Xeon).", "Our DFT code, r²SCAN single point with density of states (6 atoms, 192 k-points, 1,536-point k-mesh for the density of states): 9 s on 16 vCPUs (Intel Xeon).", "Our DFT code, r²SCAN+SOC single point with density of states (6 atoms, 192 k-points, 1,536-point k-mesh for the density of states): 40 s on 16 vCPUs (Intel Xeon).", "Together these used 52 vCPU-minutes."]}}